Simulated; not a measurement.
{"formula": "Eu3BeO5", "space_group": "Pnma", "property": "relaxed structure and formation energy", "method": {"name": "r²SCAN", "program": "dft", "known_error": "On oxides and halides in our tests, it missed measured formation enthalpies by 0.07 eV per atom and volumes by 1% on average. Its competing phases and elements may have used any of our builds. Put on one zero, their energies agreed within 0.13 meV per atom in nine of ten, but about one magnetic run in fifty ended in another state."}, "notes": ["The hull is built from a list of measured and predicted phases of these elements, in the same method. Most of those were relaxed by a learned potential and then loosely by DFT, which in a few left the potential's cell as it was.", "A label such as Eu1 counts that element's sites, in the structure's order.", "The formation energy is relative to distorted bcc Eu (antiferromagnetic in r²SCAN), hcp Be and O₂ molecules.", "Our list of phases has no other structure of this formula, so none was compared.", "r²SCAN can make the volume of a compound of divalent Eu 5% too small. It also binds trivalent Eu too weakly, by about 0.6 eV for each Eu atom beyond its usual error, in our test against measurement.", "r²SCAN can choose the wrong magnetic order in a metal."], "caution": "Some of these results are doubtful; see the notes after them.", "structure": {"cell": {"a": 9.437, "b": 7.171, "c": 6.49}, "sites": [["Eu", "4c", 0.0221, 0.25, 0.0921], ["Eu", "8d", 0.1718, 0.0212, 0.5813], ["Be", "4c", 0.3981, 0.25, 0.8072], ["O", "4c", 0.2248, 0.25, 0.8636], ["O", "4c", 0.2778, 0.25, 0.3379], ["O", "4c", 0.4892, 0.25, 0.0216], ["O", "8d", 0.0689, 0.5564, 0.1948]], "relaxed_in": "r²SCAN", "before_relaxation": {"source": "a measured one from the Crystallography Open Database", "space_group": "P2_1/c", "cell": {"a": 7.175, "b": 6.506, "c": 9.471, "beta": 90.37}, "sites": [["Eu", "4e", 0.0202, 0.0813, 0.3277], ["Eu", "4e", 0.2507, 0.596, 0.4762], ["Eu", "4e", 0.4778, 0.0819, 0.3245], ["Be", "4e", 0.254, 0.193, 0.601], ["O", "4e", 0.059, 0.192, 0.068], ["O", "4e", 0.266, 0.522, 0.006], ["O", "4e", 0.268, 0.133, 0.774], ["O", "4e", 0.278, 0.668, 0.722], ["O", "4e", 0.443, 0.184, 0.07]]}}, "values": {"formation_energy_eV_per_atom": -3.182, "energy_above_hull_meV_per_atom": 0, "cohesive_energy_eV_per_atom": 5.91, "band_gap_eV": 0.0, "states_at_fermi_level_per_eV_per_atom": 1.23, "unenhanced_sommerfeld_coefficient_mJ_per_K2_per_mol_of_atoms": 2.89, "density_g_per_cm3": 8.24, "volume_Å3_per_atom": 12.2, "magnetic_order": "ferromagnetic", "kind_of_order_is_decided_in_this_method": true, "net_moment_μB_per_formula_unit": 19.0, "dimensions_of_bonding": 3, "is_polar": false, "nearest_neighbours_Å": {"Be–O": 1.6, "Eu–O": 2.34}, "neighbours": {"Eu1": "8 O (7 at 2.34 to 2.53 and 1 at 2.89 Å) and 1 Be at 2.84 Å [EuO₈ triangular dodecahedron]", "Eu2": "9 O at 2.47 to 2.75 Å and 1 Be at 2.72 Å", "Be": "4 O (2 at 1.60, 1 at 1.64 and 1 at 1.68 Å) [BeO₄ tetrahedron, angles 107 to 121°]", "O1, O3 and O4": "1 Be at 1.60 to 1.68 Å and 5 Eu at 2.34 to 2.75 Å", "O2": "6 Eu at 2.35 to 2.89 Å"}, "shortest_distances_of_other_pairs_Å": {"Eu–Eu": 3.28}, "lowest_mixture_of_other_formulas": [{"formula": "Eu3O4", "space_group": "Pnma", "share_of_atoms": 0.778, "formation_energy_eV_per_atom": -3.175, "structure_is_from": "the Materials Project"}, {"formula": "BeO", "space_group": "P6_3mc", "share_of_atoms": 0.222, "formation_energy_eV_per_atom": -2.978, "structure_is_from": "the Materials Project"}], "energy_above_that_mixture_meV_per_atom": -50}, "measured": ["Measured at an unlisted temperature, in space group P2_1/c: a = 7.175 Å, b = 6.506 Å, c = 9.471 Å and β = 90.37° (Schröder and Müller-Buschbaum, Zeitschrift für anorganische und allgemeine Chemie, 1988; COD 2002511). The relaxed volume is 0.7% smaller. The relaxed crystal is more symmetric than the measured one: its cell's shape differs by strains of up to 0.4%, and its atoms are displaced by up to 0.20 Å.", "Measured on Eu3BeO5 (P21/c): volume 12.28 Å³/atom (diffraction)."], "notes_on_the_results": {"notes": ["DFT reaches this structure both by itself and after a learned potential has taken the relaxation's first steps. No distortion of lower symmetry was looked for, except any that an order of spins or orbitals brings, so the crystal may be unstable against one.", "The states at the Fermi level are averaged over about 0.1 eV. Its bands overlap so little that this average may be what gives it most of them, so they and the Sommerfeld coefficient are only rough.", "The crystal's relaxation began in space group P2_1/c with 36 atoms in the primitive cell, and ended within 0.03 Å of the higher symmetry of space group Pnma.", "Through its 8 O, Eu1 shares faces with 6 Eu, edges with 6 Eu and 1 Be, and corners with 4 Eu and 4 Be. Through its 9 O, Eu2 shares faces with 8 Eu and 1 Be, edges with 2 Eu and 2 Be, and corners with 9 Eu. Through its 4 O, Be shares faces with 2 Eu, edges with 5 Eu, and corners with 4 Eu.", "The relaxed crystal is itself among the listed phases, one from the Materials Project, and the Materials Project or the COD lists a sample in its space group.", "Its Eu has a moment of about 6 μB, which marks it as trivalent, or nearly so. The real trivalent ion has no moment in its ground state, since its orbital moment, which is left out here, cancels its spin. r²SCAN also puts its one empty majority-spin 4f level at or just above the Fermi level, which closes any real gap or makes it far too narrow.", "Any gap is under 0.05 eV, as the valence and conduction bands touch or nearly do. r²SCAN puts europium's filled 4f states too high, which often closes a gap, and then makes its magnetic order unreliable. In that functional the crystal's electrons nearly fill whole bands, so the real one may well be a semiconductor."]}, "run_times": {"relaxation_and_ground_state": ["The learned potential PET-OMat, first guess at the structure, which DFT may not use (36 atoms): 33 s on 4 vCPUs (AMD EPYC).", "r²SCAN single point, 15 runs (spin-polarised): from 14 s (36 atoms, 54 k-points, light settings) to 77 s (36 atoms, 200 k-points) on 16 vCPUs, summing to 7.9 min.", "r²SCAN relaxation, 4 runs (36 atoms, spin-polarised): from 46 s (36 k-points, 5 steps) to 4.1 min (200 k-points, 2 steps) on 16 vCPUs (AMD EPYC), summing to 9.6 min.", "r²SCAN single point with band energies, 2 runs (36 atoms, 200 k-points, spin-polarised): 61 s (bands at 4 k-points) and 1.9 min (bands at 116 k-points) on 16 vCPUs (AMD EPYC).", "Together these used 5.5 vCPU-hours."]}}